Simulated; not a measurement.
{"material": "Be in Cu", "family": "solutes and stacking faults in copper", "design": {"metal": "Cu", "solute": "Be"}, "subject": "A solute's effect on the intrinsic stacking fault of an fcc metal", "method": "The DFT code: r²SCAN with PAW at 420 eV and Gaussian smearing of 0.2 eV, extrapolated to none. Periodic stacks of six close-packed layers of four atoms, with and without an intrinsic fault, have their atoms relaxed in a fixed cell, on a mesh of 15×15×5 k-points, or 17×17×6 in Cu. A solute's volume comes from the stress in a cube of 108 atoms, which the learned potential PET-OMat relaxes first. It has 6×6×6 k-points, or 3×3×3 where a solute off centre leaves too little symmetry, which moved three solutes' volumes by 0.3 to 0.8 Å³. Solutes from Ti to Co, Nb to Ru and Ta to Os are given a starting spin. If PET-OMat finds that a rattle lowers any stack with the solute, all four start from its rattled minima. Those stacks, and the ones with spin in Ag or Au, have 11×11×4 k-points, or 13×13×5 in Cu. Those with Fe or Co have 9×9×3, which moved their unrelaxed slopes by under 0.2 mJ/m². They are also relaxed from four random fillings of that atom's d shell, and the lowest state counts.", "check_against_measurements": {"summary": "Six pure metals' faults were compared with the medians of electron microscopy's values (among them Cockayne 1971, Stobbs 1971, Jenkins 1972, Carter 1977, Mills 1989 and Balk 2001), and the ratio between two of them was about 30% off. Five solutes' slopes were 1.6 mJ/m² off for each at.%, against 2.7 for predicting no change: Sn in Ag (Ruff 1967), and in Cu, where ours were all steeper, Al (Carter 1977 and others), Mn (Phil. Mag. A 56, 161, 1987), Zn (Howie 1961) and Ge (J. Phys. Soc. Japan 18 Suppl. II, 118, 1963), the last two being single alloys of 8 to 10 at.% that we set against other studies' pure Cu. A sixth, Mg in Al (Kritzinger 1967), whose measured change is within its own error, was missed by 36. Those slopes took the pure metal as the zero. After tests in thicker stacks the third layer replaced it, and the same five are then 0.95 mJ/m² off, which is no fresh test. Differences between solutes were tested only within Cu, while nothing checks a solute in Au or the added volume.", "properties": {"slope of the stacking-fault energy": {"bar": "missed, with an error of 1.6 mJ/m² on five solutes in Cu and Ag, which is just at the bar and beats the 2.7 of predicting no change, though counting an imprecise measurement in Al would make both about 15, and the slope's zero has since been changed", "least_change_taken_as_resolved": "2.4 mJ/m² per at.%"}}}, "limits": "All is at 0 K. The solute takes the place of a metal atom and lies at random, so it doesn't gather at the fault, and whether it would dissolve or precipitate isn't tested. Each solute has six images of itself two bond lengths away in its layer, with their spins parallel. The third layer is the slope's zero, which leaves out whatever the solute does from afar, as by swelling the lattice. For six solutes in Cu, five of them picked since their third layer lay far from the pure metal's value, stacks of twelve layers gave slopes within 1.0 mJ/m² of these with their own farthest layer as the zero, and within 2.6 with the pure metal as the zero. All four slopes that were checked in Cu were 0.4 to 1.2 mJ/m² too negative, so the sign of a slope smaller than that is unsure. Lower states are sought only in the stacks with Fe or Co, from four other starts, which may miss one. Any other cell with spin starts from one state.", "values": [{"property": "volume that one dissolved atom adds", "value": -2.802, "unit": "Å³"}, {"property": "stacking-fault energy of the pure metal", "value": 51.074, "unit": "mJ/m²"}, {"property": "slope of the stacking-fault energy", "value": -2.204, "unit": "mJ/m² per at.%"}], "report": "Cu is fcc here, with a = 3.577 Å and a bulk modulus of 163 GPa.\nIn the grain, Be (in place of one Cu, 12 neighbours at 2.49 Å and the next at 3.58) changes the volume by -2.80 Å³, or -24% of one Cu atom's. The learned potential PET-OMat relaxed that cell, and r²SCAN's forces on it were too small to ask for a further step.\nAt 0 K, the intrinsic stacking fault of pure Cu costs 51.1 mJ/m². With Be as a quarter of the first, second or third layer from the fault, it costs 23.2, 42.0 or 46.4. In so thin a stack the solute's images can shift all three alike, so the third is taken as the zero. A random solution has the first two's differences from it on both sides of the fault, so each at.% changes the fault's energy by -2.20 mJ/m².", "cells": [{"cell": "clean grain", "dft_version": "0.2.0", "k_mesh": [6, 6, 6], "energy_eV": -716173.368090774, "stress_GPa": [[-0.0239, 0.0, -0.0], [0.0, -0.0239, -0.0], [-0.0, -0.0, -0.0239]], "total_site_moment_bohr_magnetons": 0.0, "start_made_by": "the ideal lattice", "start_angstrom": {"symbols": ["Cu", "Cu", "Cu", "Cu", "Cu", "Cu", "Cu", "Cu", "Cu", "Cu", "Cu", "Cu", "Cu", "Cu", "Cu", "Cu", "Cu", "Cu", "Cu", "Cu", "Cu", "Cu", "Cu", "Cu", "Cu", "Cu", "Cu", "Cu", "Cu", "Cu", "Cu", "Cu", "Cu", "Cu", "Cu", "Cu", "Cu", "Cu", "Cu", "Cu", "Cu", "Cu", "Cu", "Cu", "Cu", "Cu", "Cu", "Cu", "Cu", "Cu", "Cu", "Cu", "Cu", "Cu", "Cu", "Cu", "Cu", "Cu", "Cu", "Cu", "Cu", "Cu", "Cu", "Cu", "Cu", "Cu", "Cu", "Cu", "Cu", "Cu", "Cu", "Cu", "Cu", "Cu", "Cu", "Cu", "Cu", "Cu", "Cu", "Cu", "Cu", "Cu", "Cu", "Cu", "Cu", "Cu", "Cu", "Cu", "Cu", "Cu", "Cu", "Cu", "Cu", "Cu", "Cu", "Cu", "Cu", "Cu", "Cu", "Cu", "Cu", "Cu", "Cu", "Cu", "Cu", "Cu", "Cu", "Cu"], "cell": [[10.7304, 0.0, 0.0], [0.0, 10.7304, 0.0], [0.0, 0.0, 10.7304]], "positions": [[0.0, 0.0, 0.0], [0.0, 1.7884, 1.7884], [1.7884, 0.0, 1.7884], [1.7884, 1.7884, 0.0], [0.0, 0.0, 3.5768], [0.0, 1.7884, 5.3652], [1.7884, 0.0, 5.3652], [1.7884, 1.7884, 3.5768], [0.0, 0.0, 7.1536], [0.0, 1.7884, 8.942], [1.7884, 0.0, 8.942], [1.7884, 1.7884, 7.1536], [0.0, 3.5768, 0.0], [0.0, 5.3652, 1.7884], [1.7884, 3.5768, 1.7884], [1.7884, 5.3652, 0.0], [0.0, 3.5768, 3.5768], [0.0, 5.3652, 5.3652], [1.7884, 3.5768, 5.3652], [1.7884, 5.3652, 3.5768], [0.0, 3.5768, 7.1536], [0.0, 5.3652, 8.942], [1.7884, 3.5768, 8.942], [1.7884, 5.3652, 7.1536], [0.0, 7.1536, 0.0], [0.0, 8.942, 1.7884], [1.7884, 7.1536, 1.7884], [1.7884, 8.942, 0.0], [0.0, 7.1536, 3.5768], [0.0, 8.942, 5.3652], [1.7884, 7.1536, 5.3652], [1.7884, 8.942, 3.5768], [0.0, 7.1536, 7.1536], [0.0, 8.942, 8.942], [1.7884, 7.1536, 8.942], [1.7884, 8.942, 7.1536], [3.5768, 0.0, 0.0], [3.5768, 1.7884, 1.7884], [5.3652, 0.0, 1.7884], [5.3652, 1.7884, 0.0], [3.5768, 0.0, 3.5768], [3.5768, 1.7884, 5.3652], [5.3652, 0.0, 5.3652], [5.3652, 1.7884, 3.5768], [3.5768, 0.0, 7.1536], [3.5768, 1.7884, 8.942], [5.3652, 0.0, 8.942], [5.3652, 1.7884, 7.1536], [3.5768, 3.5768, 0.0], [3.5768, 5.3652, 1.7884], [5.3652, 3.5768, 1.7884], [5.3652, 5.3652, 0.0], [3.5768, 3.5768, 3.5768], [3.5768, 5.3652, 5.3652], [5.3652, 3.5768, 5.3652], [5.3652, 5.3652, 3.5768], [3.5768, 3.5768, 7.1536], [3.5768, 5.3652, 8.942], [5.3652, 3.5768, 8.942], [5.3652, 5.3652, 7.1536], [3.5768, 7.1536, 0.0], [3.5768, 8.942, 1.7884], [5.3652, 7.1536, 1.7884], [5.3652, 8.942, 0.0], [3.5768, 7.1536, 3.5768], [3.5768, 8.942, 5.3652], [5.3652, 7.1536, 5.3652], [5.3652, 8.942, 3.5768], [3.5768, 7.1536, 7.1536], [3.5768, 8.942, 8.942], [5.3652, 7.1536, 8.942], [5.3652, 8.942, 7.1536], [7.1536, 0.0, 0.0], [7.1536, 1.7884, 1.7884], [8.942, 0.0, 1.7884], [8.942, 1.7884, 0.0], [7.1536, 0.0, 3.5768], [7.1536, 1.7884, 5.3652], [8.942, 0.0, 5.3652], [8.942, 1.7884, 3.5768], [7.1536, 0.0, 7.1536], [7.1536, 1.7884, 8.942], [8.942, 0.0, 8.942], [8.942, 1.7884, 7.1536], [7.1536, 3.5768, 0.0], [7.1536, 5.3652, 1.7884], [8.942, 3.5768, 1.7884], [8.942, 5.3652, 0.0], [7.1536, 3.5768, 3.5768], [7.1536, 5.3652, 5.3652], [8.942, 3.5768, 5.3652], [8.942, 5.3652, 3.5768], [7.1536, 3.5768, 7.1536], [7.1536, 5.3652, 8.942], [8.942, 3.5768, 8.942], [8.942, 5.3652, 7.1536], [7.1536, 7.1536, 0.0], [7.1536, 8.942, 1.7884], [8.942, 7.1536, 1.7884], [8.942, 8.942, 0.0], [7.1536, 7.1536, 3.5768], [7.1536, 8.942, 5.3652], [8.942, 7.1536, 5.3652], [8.942, 8.942, 3.5768], [7.1536, 7.1536, 7.1536], [7.1536, 8.942, 8.942], [8.942, 7.1536, 8.942], [8.942, 8.942, 7.1536]]}, "relaxed_by_dft_angstrom": {"symbols": ["Cu", "Cu", "Cu", "Cu", "Cu", "Cu", "Cu", "Cu", "Cu", "Cu", "Cu", "Cu", "Cu", "Cu", "Cu", "Cu", "Cu", "Cu", "Cu", "Cu", "Cu", "Cu", "Cu", "Cu", "Cu", "Cu", "Cu", "Cu", "Cu", "Cu", "Cu", "Cu", "Cu", "Cu", "Cu", "Cu", "Cu", "Cu", "Cu", "Cu", "Cu", "Cu", "Cu", "Cu", "Cu", "Cu", "Cu", "Cu", "Cu", "Cu", "Cu", "Cu", "Cu", "Cu", "Cu", "Cu", "Cu", "Cu", "Cu", "Cu", "Cu", "Cu", "Cu", "Cu", "Cu", "Cu", "Cu", "Cu", "Cu", "Cu", "Cu", "Cu", "Cu", "Cu", "Cu", "Cu", "Cu", "Cu", "Cu", "Cu", "Cu", "Cu", "Cu", "Cu", "Cu", "Cu", "Cu", "Cu", "Cu", "Cu", "Cu", "Cu", "Cu", "Cu", "Cu", "Cu", "Cu", "Cu", "Cu", "Cu", "Cu", "Cu", "Cu", "Cu", "Cu", "Cu", "Cu", "Cu"], "cell": [[10.7304, 0.0, 0.0], [0.0, 10.7304, 0.0], [0.0, 0.0, 10.7304]], "positions": [[-0.0, -0.0, -0.0], [-0.0, 1.7884, 1.7884], [1.7884, -0.0, 1.7884], [1.7884, 1.7884, -0.0], [-0.0, -0.0, 3.5768], [-0.0, 1.7884, 5.3652], [1.7884, -0.0, 5.3652], [1.7884, 1.7884, 3.5768], [-0.0, -0.0, 7.1536], [-0.0, 1.7884, 8.942], [1.7884, -0.0, 8.942], [1.7884, 1.7884, 7.1536], [-0.0, 3.5768, -0.0], [-0.0, 5.3652, 1.7884], [1.7884, 3.5768, 1.7884], [1.7884, 5.3652, -0.0], [-0.0, 3.5768, 3.5768], [-0.0, 5.3652, 5.3652], [1.7884, 3.5768, 5.3652], [1.7884, 5.3652, 3.5768], [-0.0, 3.5768, 7.1536], [-0.0, 5.3652, 8.942], [1.7884, 3.5768, 8.942], [1.7884, 5.3652, 7.1536], [-0.0, 7.1536, -0.0], [-0.0, 8.942, 1.7884], [1.7884, 7.1536, 1.7884], [1.7884, 8.942, -0.0], [-0.0, 7.1536, 3.5768], [-0.0, 8.942, 5.3652], [1.7884, 7.1536, 5.3652], [1.7884, 8.942, 3.5768], [-0.0, 7.1536, 7.1536], [-0.0, 8.942, 8.942], [1.7884, 7.1536, 8.942], [1.7884, 8.942, 7.1536], [3.5768, -0.0, -0.0], [3.5768, 1.7884, 1.7884], [5.3652, -0.0, 1.7884], [5.3652, 1.7884, -0.0], [3.5768, -0.0, 3.5768], [3.5768, 1.7884, 5.3652], [5.3652, -0.0, 5.3652], [5.3652, 1.7884, 3.5768], [3.5768, -0.0, 7.1536], [3.5768, 1.7884, 8.942], [5.3652, -0.0, 8.942], [5.3652, 1.7884, 7.1536], [3.5768, 3.5768, -0.0], [3.5768, 5.3652, 1.7884], [5.3652, 3.5768, 1.7884], [5.3652, 5.3652, -0.0], [3.5768, 3.5768, 3.5768], [3.5768, 5.3652, 5.3652], [5.3652, 3.5768, 5.3652], [5.3652, 5.3652, 3.5768], [3.5768, 3.5768, 7.1536], [3.5768, 5.3652, 8.942], [5.3652, 3.5768, 8.942], [5.3652, 5.3652, 7.1536], [3.5768, 7.1536, -0.0], [3.5768, 8.942, 1.7884], [5.3652, 7.1536, 1.7884], [5.3652, 8.942, -0.0], [3.5768, 7.1536, 3.5768], [3.5768, 8.942, 5.3652], [5.3652, 7.1536, 5.3652], [5.3652, 8.942, 3.5768], [3.5768, 7.1536, 7.1536], [3.5768, 8.942, 8.942], [5.3652, 7.1536, 8.942], [5.3652, 8.942, 7.1536], [7.1536, -0.0, -0.0], [7.1536, 1.7884, 1.7884], [8.942, -0.0, 1.7884], [8.942, 1.7884, -0.0], [7.1536, -0.0, 3.5768], [7.1536, 1.7884, 5.3652], [8.942, -0.0, 5.3652], [8.942, 1.7884, 3.5768], [7.1536, -0.0, 7.1536], [7.1536, 1.7884, 8.942], [8.942, -0.0, 8.942], [8.942, 1.7884, 7.1536], [7.1536, 3.5768, -0.0], [7.1536, 5.3652, 1.7884], [8.942, 3.5768, 1.7884], [8.942, 5.3652, -0.0], [7.1536, 3.5768, 3.5768], [7.1536, 5.3652, 5.3652], [8.942, 3.5768, 5.3652], [8.942, 5.3652, 3.5768], [7.1536, 3.5768, 7.1536], [7.1536, 5.3652, 8.942], [8.942, 3.5768, 8.942], [8.942, 5.3652, 7.1536], [7.1536, 7.1536, -0.0], [7.1536, 8.942, 1.7884], [8.942, 7.1536, 1.7884], [8.942, 8.942, -0.0], [7.1536, 7.1536, 3.5768], [7.1536, 8.942, 5.3652], [8.942, 7.1536, 5.3652], [8.942, 8.942, 3.5768], [7.1536, 7.1536, 7.1536], [7.1536, 8.942, 8.942], [8.942, 7.1536, 8.942], [8.942, 8.942, 7.1536]]}}, {"cell": "grain with one Be", "site": "in place of one Cu, 12 neighbours at 2.49 Å and the next at 3.58", "energy_from_the_grain_eV": 0.0, "k_mesh": [6, 6, 6], "energy_eV": -709635.4374406333, "stress_GPa": [[0.3462, 0.0, -0.0], [0.0, 0.3462, -0.0], [-0.0, -0.0, 0.3462]], "total_site_moment_bohr_magnetons": 0.0, "start_made_by": "relaxation in the learned potential PET-OMat", "start_angstrom": {"symbols": ["Be", "Cu", "Cu", "Cu", "Cu", "Cu", "Cu", "Cu", "Cu", "Cu", "Cu", "Cu", "Cu", "Cu", "Cu", "Cu", "Cu", "Cu", "Cu", "Cu", "Cu", "Cu", "Cu", "Cu", "Cu", "Cu", "Cu", "Cu", "Cu", "Cu", "Cu", "Cu", "Cu", "Cu", "Cu", "Cu", "Cu", "Cu", "Cu", "Cu", "Cu", "Cu", "Cu", "Cu", "Cu", "Cu", "Cu", "Cu", "Cu", "Cu", "Cu", "Cu", "Cu", "Cu", "Cu", "Cu", "Cu", "Cu", "Cu", "Cu", "Cu", "Cu", "Cu", "Cu", "Cu", "Cu", "Cu", "Cu", "Cu", "Cu", "Cu", "Cu", "Cu", "Cu", "Cu", "Cu", "Cu", "Cu", "Cu", "Cu", "Cu", "Cu", "Cu", "Cu", "Cu", "Cu", "Cu", "Cu", "Cu", "Cu", "Cu", "Cu", "Cu", "Cu", "Cu", "Cu", "Cu", "Cu", "Cu", "Cu", "Cu", "Cu", "Cu", "Cu", "Cu", "Cu", "Cu", "Cu"], "cell": [[10.7304, 0.0, 0.0], [0.0, 10.7304, 0.0], [0.0, 0.0, 10.7304]], "positions": [[0.001142, 0.002503, 0.005775], [0.001142, 1.763243, 1.766515], [1.761882, 0.002503, 1.766515], [1.761882, 1.763243, 0.005775], [0.001142, 0.002503, 3.585762], [0.001142, 1.791004, 5.370975], [1.789642, 0.002503, 5.370975], [1.786181, 1.787542, 3.576519], [0.001142, 0.002503, 7.156188], [0.001142, 1.763243, 8.975435], [1.761882, 0.002503, 8.975435], [1.786181, 1.787542, 7.165431], [0.001142, 3.58249, 0.005775], [0.001142, 5.367703, 1.794276], [1.786181, 3.573247, 1.790814], [1.789642, 5.367703, 0.005775], [0.001142, 3.573068, 3.57634], [0.001142, 5.367703, 5.370975], [1.787647, 3.577325, 5.370975], [1.787647, 5.367703, 3.580597], [0.001142, 3.573068, 7.16561], [0.001142, 5.367703, 8.947674], [1.786181, 3.573247, 8.951136], [1.787647, 5.367703, 7.161353], [0.001142, 7.152917, 0.005775], [0.001142, 8.972163, 1.766515], [1.786181, 7.162159, 1.790814], [1.761882, 8.972163, 0.005775], [0.001142, 7.162338, 3.57634], [0.001142, 8.944403, 5.370975], [1.787647, 7.158082, 5.370975], [1.786181, 8.947864, 3.576519], [0.001142, 7.162338, 7.16561], [0.001142, 8.972163, 8.975435], [1.786181, 7.162159, 8.951136], [1.786181, 8.947864, 7.165431], [3.581128, 0.002503, 0.005775], [3.571886, 1.787542, 1.790814], [5.366342, 0.002503, 1.794276], [5.366342, 1.791004, 0.005775], [3.571706, 0.002503, 3.57634], [3.575963, 1.789009, 5.370975], [5.366342, 0.002503, 5.370975], [5.366342, 1.789009, 3.580597], [3.571706, 0.002503, 7.16561], [3.571886, 1.787542, 8.951136], [5.366342, 0.002503, 8.947674], [5.366342, 1.789009, 7.161353], [3.571706, 3.573068, 0.005775], [3.575963, 5.367703, 1.792281], [5.366342, 3.577325, 1.792281], [5.366342, 5.367703, 0.005775], [3.576288, 3.57765, 3.580921], [3.576512, 5.367703, 5.370975], [5.366342, 3.577873, 5.370975], [5.366342, 5.367703, 3.581145], [3.576288, 3.57765, 7.161029], [3.575963, 5.367703, 8.949669], [5.366342, 3.577325, 8.949669], [5.366342, 5.367703, 7.160805], [3.571706, 7.162338, 0.005775], [3.571886, 8.947864, 1.790814], [5.366342, 7.158082, 1.792281], [5.366342, 8.944403, 0.005775], [3.576288, 7.157757, 3.580921], [3.575963, 8.946398, 5.370975], [5.366342, 7.157533, 5.370975], [5.366342, 8.946398, 3.580597], [3.576288, 7.157757, 7.161029], [3.571886, 8.947864, 8.951136], [5.366342, 7.158082, 8.949669], [5.366342, 8.946398, 7.161353], [7.151555, 0.002503, 0.005775], [7.160797, 1.787542, 1.790814], [8.970802, 0.002503, 1.766515], [8.970802, 1.763243, 0.005775], [7.160977, 0.002503, 3.57634], [7.15672, 1.789009, 5.370975], [8.943041, 0.002503, 5.370975], [8.946503, 1.787542, 3.576519], [7.160977, 0.002503, 7.16561], [7.160797, 1.787542, 8.951136], [8.970802, 0.002503, 8.975435], [8.946503, 1.787542, 7.165431], [7.160977, 3.573068, 0.005775], [7.15672, 5.367703, 1.792281], [8.946503, 3.573247, 1.790814], [8.943041, 5.367703, 0.005775], [7.156395, 3.57765, 3.580921], [7.156171, 5.367703, 5.370975], [8.945036, 3.577325, 5.370975], [8.945036, 5.367703, 3.580597], [7.156395, 3.57765, 7.161029], [7.15672, 5.367703, 8.949669], [8.946503, 3.573247, 8.951136], [8.945036, 5.367703, 7.161353], [7.160977, 7.162338, 0.005775], [7.160797, 8.947864, 1.790814], [8.946503, 7.162159, 1.790814], [8.970802, 8.972163, 0.005775], [7.156395, 7.157757, 3.580921], [7.15672, 8.946398, 5.370975], [8.945036, 7.158082, 5.370975], [8.946503, 8.947864, 3.576519], [7.156395, 7.157757, 7.161029], [7.160797, 8.947864, 8.951136], [8.946503, 7.162159, 8.951136], [8.946503, 8.947864, 7.165431]]}, "relaxed_by_dft_angstrom": {"symbols": ["Be", "Cu", "Cu", "Cu", "Cu", "Cu", "Cu", "Cu", "Cu", "Cu", "Cu", "Cu", "Cu", "Cu", "Cu", "Cu", "Cu", "Cu", "Cu", "Cu", "Cu", "Cu", "Cu", "Cu", "Cu", "Cu", "Cu", "Cu", "Cu", "Cu", "Cu", "Cu", "Cu", "Cu", "Cu", "Cu", "Cu", "Cu", "Cu", "Cu", "Cu", "Cu", "Cu", "Cu", "Cu", "Cu", "Cu", "Cu", "Cu", "Cu", "Cu", "Cu", "Cu", "Cu", "Cu", "Cu", "Cu", "Cu", "Cu", "Cu", "Cu", "Cu", "Cu", "Cu", "Cu", "Cu", "Cu", "Cu", "Cu", "Cu", "Cu", "Cu", "Cu", "Cu", "Cu", "Cu", "Cu", "Cu", "Cu", "Cu", "Cu", "Cu", "Cu", "Cu", "Cu", "Cu", "Cu", "Cu", "Cu", "Cu", "Cu", "Cu", "Cu", "Cu", "Cu", "Cu", "Cu", "Cu", "Cu", "Cu", "Cu", "Cu", "Cu", "Cu", "Cu", "Cu", "Cu", "Cu"], "cell": [[10.7304, 0.0, 0.0], [0.0, 10.7304, 0.0], [0.0, 0.0, 10.7304]], "positions": [[0.001142, 0.002503, 0.005775], [0.001142, 1.763243, 1.766515], [1.761882, 0.002503, 1.766515], [1.761882, 1.763243, 0.005775], [0.001142, 0.002503, 3.585762], [0.001142, 1.791004, 5.370975], [1.789642, 0.002503, 5.370975], [1.786181, 1.787542, 3.576519], [0.001142, 0.002503, 7.156188], [0.001142, 1.763243, 8.975435], [1.761882, 0.002503, 8.975435], [1.786181, 1.787542, 7.165431], [0.001142, 3.58249, 0.005775], [0.001142, 5.367703, 1.794276], [1.786181, 3.573247, 1.790814], [1.789642, 5.367703, 0.005775], [0.001142, 3.573068, 3.57634], [0.001142, 5.367703, 5.370975], [1.787647, 3.577325, 5.370975], [1.787647, 5.367703, 3.580597], [0.001142, 3.573068, 7.16561], [0.001142, 5.367703, 8.947674], [1.786181, 3.573247, 8.951136], [1.787647, 5.367703, 7.161353], [0.001142, 7.152916, 0.005775], [0.001142, 8.972163, 1.766515], [1.786181, 7.162159, 1.790814], [1.761882, 8.972163, 0.005775], [0.001142, 7.162338, 3.57634], [0.001142, 8.944402, 5.370975], [1.787647, 7.158081, 5.370975], [1.786181, 8.947864, 3.576519], [0.001142, 7.162338, 7.16561], [0.001142, 8.972163, 8.975435], [1.786181, 7.162159, 8.951136], [1.786181, 8.947864, 7.165431], [3.581128, 0.002503, 0.005775], [3.571886, 1.787542, 1.790814], [5.366342, 0.002503, 1.794276], [5.366342, 1.791004, 0.005775], [3.571707, 0.002503, 3.57634], [3.575963, 1.789009, 5.370975], [5.366342, 0.002503, 5.370975], [5.366342, 1.789009, 3.580597], [3.571707, 0.002503, 7.16561], [3.571886, 1.787542, 8.951136], [5.366342, 0.002503, 8.947674], [5.366342, 1.789009, 7.161353], [3.571707, 3.573068, 0.005775], [3.575963, 5.367703, 1.792281], [5.366342, 3.577325, 1.792281], [5.366342, 5.367703, 0.005775], [3.576288, 3.577649, 3.580921], [3.576512, 5.367703, 5.370975], [5.366342, 3.577873, 5.370975], [5.366342, 5.367703, 3.581145], [3.576288, 3.577649, 7.161029], [3.575963, 5.367703, 8.949669], [5.366342, 3.577325, 8.949669], [5.366342, 5.367703, 7.160805], [3.571707, 7.162338, 0.005775], [3.571886, 8.947864, 1.790814], [5.366342, 7.158081, 1.792281], [5.366342, 8.944402, 0.005775], [3.576288, 7.157757, 3.580921], [3.575963, 8.946397, 5.370975], [5.366342, 7.157533, 5.370975], [5.366342, 8.946397, 3.580597], [3.576288, 7.157757, 7.161029], [3.571886, 8.947864, 8.951136], [5.366342, 7.158081, 8.949669], [5.366342, 8.946397, 7.161353], [7.151555, 0.002503, 0.005775], [7.160798, 1.787542, 1.790814], [8.970802, 0.002503, 1.766515], [8.970802, 1.763243, 0.005775], [7.160977, 0.002503, 3.57634], [7.15672, 1.789009, 5.370975], [8.943041, 0.002503, 5.370975], [8.946503, 1.787542, 3.576519], [7.160977, 0.002503, 7.16561], [7.160798, 1.787542, 8.951136], [8.970802, 0.002503, 8.975435], [8.946503, 1.787542, 7.165431], [7.160977, 3.573068, 0.005775], [7.15672, 5.367703, 1.792281], [8.946503, 3.573247, 1.790814], [8.943041, 5.367703, 0.005775], [7.156395, 3.577649, 3.580921], [7.156172, 5.367703, 5.370975], [8.945036, 3.577325, 5.370975], [8.945036, 5.367703, 3.580597], [7.156395, 3.577649, 7.161029], [7.15672, 5.367703, 8.949669], [8.946503, 3.573247, 8.951136], [8.945036, 5.367703, 7.161353], [7.160977, 7.162338, 0.005775], [7.160798, 8.947864, 1.790814], [8.946503, 7.162159, 1.790814], [8.970802, 8.972163, 0.005775], [7.156395, 7.157757, 3.580921], [7.15672, 8.946397, 5.370975], [8.945036, 7.158081, 5.370975], [8.946503, 8.947864, 3.576519], [7.156395, 7.157757, 7.161029], [7.160798, 8.947864, 8.951136], [8.946503, 7.162159, 8.951136], [8.946503, 8.947864, 7.165431]]}}, {"cell": "close-packed stack, pure, with no fault", "dft_version": "0.2.0", "k_mesh": [17, 17, 6], "energy_eV": -159149.63501118048, "stress_GPa": [[0.0188, -0.0, 0.0], [-0.0, 0.0188, -0.0], [0.0, -0.0, -0.026]], "total_site_moment_bohr_magnetons": 0.0, "start_made_by": "the ideal lattice", "start_angstrom": {"symbols": ["Cu", "Cu", "Cu", "Cu", "Cu", "Cu", "Cu", "Cu", "Cu", "Cu", "Cu", "Cu", "Cu", "Cu", "Cu", "Cu", "Cu", "Cu", "Cu", "Cu", "Cu", "Cu", "Cu", "Cu"], "cell": [[5.058642, -0.0, 0.0], [2.529321, 4.380912, 0.0], [0.0, -0.0, 12.391091]], "positions": [[0.0, 0.0, 0.0], [1.26466, 2.190456, 0.0], [2.529321, -0.0, 0.0], [3.793981, 2.190456, 0.0], [1.26466, 0.730152, 2.065182], [2.529321, 2.920608, 2.065182], [3.793981, 0.730152, 2.065182], [5.058642, 2.920608, 2.065182], [2.529321, 1.460304, 4.130364], [3.793981, 3.65076, 4.130364], [5.058642, 1.460304, 4.130364], [6.323302, 3.65076, 4.130364], [3.793981, 2.190456, 6.195546], [2.529321, -0.0, 6.195546], [1.26466, 2.190456, 6.195546], [0.0, -0.0, 6.195546], [5.058642, 2.920608, 8.260728], [3.793981, 0.730152, 8.260728], [2.529321, 2.920608, 8.260728], [1.26466, 0.730152, 8.260728], [6.323302, 3.65076, 10.32591], [5.058642, 1.460304, 10.32591], [3.793981, 3.65076, 10.32591], [2.529321, 1.460304, 10.32591]]}, "relaxed_by_dft_angstrom": {"symbols": ["Cu", "Cu", "Cu", "Cu", "Cu", "Cu", "Cu", "Cu", "Cu", "Cu", "Cu", "Cu", "Cu", "Cu", "Cu", "Cu", "Cu", "Cu", "Cu", "Cu", "Cu", "Cu", "Cu", "Cu"], "cell": [[5.058642, 0.0, 0.0], [2.529321, 4.380912, 0.0], [0.0, 0.0, 12.391091]], "positions": [[-0.0, -0.0, 0.0], [1.26466, 2.190456, 0.0], [2.529321, -0.0, 0.0], [3.793981, 2.190456, 0.0], [1.26466, 0.730152, 2.065182], [2.529321, 2.920608, 2.065182], [3.793981, 0.730152, 2.065182], [5.058642, 2.920608, 2.065182], [2.529321, 1.460304, 4.130364], [3.793981, 3.65076, 4.130364], [5.058642, 1.460304, 4.130364], [6.323302, 3.65076, 4.130364], [3.793981, 2.190456, 6.195546], [2.529321, -0.0, 6.195546], [1.26466, 2.190456, 6.195546], [-0.0, -0.0, 6.195546], [5.058642, 2.920608, 8.260728], [3.793981, 0.730152, 8.260728], [2.529321, 2.920608, 8.260728], [1.26466, 0.730152, 8.260728], [6.323302, 3.65076, 10.32591], [5.058642, 1.460304, 10.32591], [3.793981, 3.65076, 10.32591], [2.529321, 1.460304, 10.32591]]}}, {"cell": "close-packed stack, pure, with a fault", "dft_version": "0.2.0", "k_mesh": [17, 17, 6], "energy_eV": -159149.56436518327, "stress_GPa": [[0.0863, -0.001, 0.0045], [-0.001, 0.0851, -0.0026], [0.0045, -0.0026, -0.3107]], "total_site_moment_bohr_magnetons": 0.0, "start_made_by": "the ideal lattice", "start_angstrom": {"symbols": ["Cu", "Cu", "Cu", "Cu", "Cu", "Cu", "Cu", "Cu", "Cu", "Cu", "Cu", "Cu", "Cu", "Cu", "Cu", "Cu", "Cu", "Cu", "Cu", "Cu", "Cu", "Cu", "Cu", "Cu"], "cell": [[5.058642, -0.0, 0.0], [2.529321, 4.380912, 0.0], [-1.26466, 0.730152, 12.391091]], "positions": [[0.0, 0.0, 0.0], [1.26466, 2.190456, 0.0], [2.529321, -0.0, 0.0], [3.793981, 2.190456, 0.0], [1.26466, 0.730152, 2.065182], [2.529321, 2.920608, 2.065182], [3.793981, 0.730152, 2.065182], [5.058642, 2.920608, 2.065182], [2.529321, 1.460304, 4.130364], [3.793981, 3.65076, 4.130364], [5.058642, 1.460304, 4.130364], [6.323302, 3.65076, 4.130364], [3.793981, 2.190456, 6.195546], [5.058642, 4.380912, 6.195546], [1.26466, 2.190456, 6.195546], [2.529321, 4.380912, 6.195546], [5.058642, 2.920608, 8.260728], [3.793981, 0.730152, 8.260728], [2.529321, 2.920608, 8.260728], [1.26466, 0.730152, 8.260728], [1.26466, 3.65076, 10.32591], [0.0, 1.460304, 10.32591], [3.793981, 3.65076, 10.32591], [2.529321, 1.460304, 10.32591]]}, "relaxed_by_dft_angstrom": {"symbols": ["Cu", "Cu", "Cu", "Cu", "Cu", "Cu", "Cu", "Cu", "Cu", "Cu", "Cu", "Cu", "Cu", "Cu", "Cu", "Cu", "Cu", "Cu", "Cu", "Cu", "Cu", "Cu", "Cu", "Cu"], "cell": [[5.058642, 0.0, 0.0], [2.529321, 4.380912, 0.0], [-1.26466, 0.730152, 12.391091]], "positions": [[2.9e-05, -1.7e-05, 0.003569], [1.264689, 2.190439, 0.003569], [2.52935, -1.7e-05, 0.003569], [3.79401, 2.190439, 0.003569], [1.264682, 0.730139, 2.069665], [2.529342, 2.920595, 2.069665], [3.794003, 0.730139, 2.069665], [5.058663, 2.920595, 2.069665], [2.52933, 1.460299, 4.131481], [3.793991, 3.650755, 4.131481], [5.058651, 1.460299, 4.131481], [6.323312, 3.650755, 4.131481], [3.793972, 2.190461, 6.194429], [5.058632, 4.380917, 6.194429], [1.264651, 2.190461, 6.194429], [2.529311, 4.380917, 6.194429], [5.05862, 2.920621, 8.256245], [3.79396, 0.730165, 8.256245], [2.529299, 2.920621, 8.256245], [1.264639, 0.730165, 8.256245], [1.264631, 3.650777, 10.322341], [-2.9e-05, 1.460321, 10.322341], [3.793952, 3.650777, 10.322341], [2.529292, 1.460321, 10.322341]]}}, {"cell": "close-packed stack, one Be, with no fault", "k_mesh": [17, 17, 6], "energy_eV": -152611.69899986262, "stress_GPa": [[-0.076, 0.0, -0.0], [0.0, -0.076, 0.0], [-0.0, 0.0, 0.174]], "total_site_moment_bohr_magnetons": 0.0, "start_made_by": "the ideal lattice", "start_angstrom": {"symbols": ["Be", "Cu", "Cu", "Cu", "Cu", "Cu", "Cu", "Cu", "Cu", "Cu", "Cu", "Cu", "Cu", "Cu", "Cu", "Cu", "Cu", "Cu", "Cu", "Cu", "Cu", "Cu", "Cu", "Cu"], "cell": [[5.041671, 0.0, 0.0], [2.520836, 4.366215, 0.0], [0.0, 0.0, 12.349522]], "positions": [[0.0, 0.0, 0.0], [1.260418, 2.183108, 0.0], [2.520836, 0.0, 0.0], [3.781254, 2.183108, 0.0], [1.260418, 0.727703, 2.058254], [2.520836, 2.91081, 2.058254], [3.781254, 0.727703, 2.058254], [5.041671, 2.91081, 2.058254], [2.520836, 1.455405, 4.116507], [3.781254, 3.638513, 4.116507], [5.041671, 1.455405, 4.116507], [6.302089, 3.638513, 4.116507], [3.781254, 2.183108, 6.174761], [2.520836, 0.0, 6.174761], [1.260418, 2.183108, 6.174761], [0.0, 0.0, 6.174761], [5.041671, 2.91081, 8.233015], [3.781254, 0.727703, 8.233015], [2.520836, 2.91081, 8.233015], [1.260418, 0.727703, 8.233015], [6.302089, 3.638513, 10.291269], [5.041671, 1.455405, 10.291269], [3.781254, 3.638513, 10.291269], [2.520836, 1.455405, 10.291269]]}, "relaxed_by_dft_angstrom": {"symbols": ["Be", "Cu", "Cu", "Cu", "Cu", "Cu", "Cu", "Cu", "Cu", "Cu", "Cu", "Cu", "Cu", "Cu", "Cu", "Cu", "Cu", "Cu", "Cu", "Cu", "Cu", "Cu", "Cu", "Cu"], "cell": [[5.041671, 0.0, 0.0], [2.520836, 4.366215, 0.0], [0.0, 0.0, 12.349522]], "positions": [[0.0, 0.0, 0.0], [1.260418, 2.183108, 0.0], [2.520836, 0.0, 0.0], [3.781254, 2.183108, 0.0], [1.247224, 0.720085, 2.016981], [2.520836, 2.926045, 2.016981], [3.794447, 0.720085, 2.016981], [5.041672, 2.91081, 2.061263], [2.520836, 1.455405, 4.092079], [3.778886, 3.63988, 4.106954], [5.041671, 1.452671, 4.106954], [6.304457, 3.63988, 4.106954], [3.781254, 2.183108, 6.174761], [2.520836, 0.0, 6.174761], [1.260418, 2.183108, 6.174761], [0.0, 0.0, 6.174761], [5.041672, 2.91081, 8.257444], [3.783622, 0.726335, 8.242568], [2.520836, 2.913545, 8.242568], [1.25805, 0.726335, 8.242568], [6.315283, 3.64613, 10.332541], [5.041671, 1.44017, 10.332541], [3.76806, 3.64613, 10.332541], [2.520836, 1.455405, 10.28826]]}}, {"cell": "close-packed stack, one Be in layer 1 from a fault", "k_mesh": [17, 17, 6], "energy_eV": -152611.6671049277, "stress_GPa": [[0.0142, -0.0039, 0.0135], [-0.0039, 0.0097, -0.0078], [0.0135, -0.0078, 0.053]], "total_site_moment_bohr_magnetons": 0.0, "start_made_by": "the ideal lattice", "start_angstrom": {"symbols": ["Be", "Cu", "Cu", "Cu", "Cu", "Cu", "Cu", "Cu", "Cu", "Cu", "Cu", "Cu", "Cu", "Cu", "Cu", "Cu", "Cu", "Cu", "Cu", "Cu", "Cu", "Cu", "Cu", "Cu"], "cell": [[5.041671, 0.0, 0.0], [2.520836, 4.366215, 0.0], [-1.260418, 0.727703, 12.349522]], "positions": [[0.0, 0.0, 0.0], [1.260418, 2.183108, 0.0], [2.520836, 0.0, 0.0], [3.781254, 2.183108, 0.0], [1.260418, 0.727703, 2.058254], [2.520836, 2.91081, 2.058254], [3.781254, 0.727703, 2.058254], [5.041671, 2.91081, 2.058254], [2.520836, 1.455405, 4.116507], [3.781254, 3.638513, 4.116507], [5.041671, 1.455405, 4.116507], [6.302089, 3.638513, 4.116507], [3.781254, 2.183108, 6.174761], [5.041671, 4.366215, 6.174761], [1.260418, 2.183108, 6.174761], [2.520836, 4.366215, 6.174761], [5.041671, 2.91081, 8.233015], [3.781254, 0.727703, 8.233015], [2.520836, 2.91081, 8.233015], [1.260418, 0.727703, 8.233015], [1.260418, 3.638513, 10.291269], [0.0, 1.455405, 10.291269], [3.781254, 3.638513, 10.291269], [2.520836, 1.455405, 10.291269]]}, "relaxed_by_dft_angstrom": {"symbols": ["Be", "Cu", "Cu", "Cu", "Cu", "Cu", "Cu", "Cu", "Cu", "Cu", "Cu", "Cu", "Cu", "Cu", "Cu", "Cu", "Cu", "Cu", "Cu", "Cu", "Cu", "Cu", "Cu", "Cu"], "cell": [[5.041671, 0.0, 0.0], [2.520836, 4.366215, 0.0], [-1.260418, 0.727703, 12.349522]], "positions": [[2.5e-05, -1.4e-05, -0.002428], [1.254996, 2.186238, 0.00386], [2.520715, -0.006389, 0.003783], [3.786726, 2.186407, 0.003783], [1.245967, 0.719439, 2.017383], [2.520767, 2.927457, 2.017383], [3.795409, 0.71953, 2.01771], [5.041675, 2.910808, 2.068483], [2.520744, 1.455458, 4.088358], [3.777831, 3.640489, 4.10865], [5.04162, 1.451472, 4.108876], [6.30547, 3.640524, 4.108876], [3.78, 2.182526, 6.172791], [5.041548, 4.367592, 6.172791], [1.261631, 2.182408, 6.171394], [2.520954, 4.366147, 6.180736], [5.045163, 2.908794, 8.241473], [3.780658, 0.728047, 8.243451], [2.517339, 2.90802, 8.24373], [1.261086, 0.732126, 8.24373], [1.260487, 3.652421, 10.331427], [-0.01201, 1.448392, 10.331427], [3.781389, 3.638435, 10.284834], [2.533215, 1.448258, 10.332725]]}}, {"cell": "close-packed stack, one Be in layer 2 from a fault", "k_mesh": [17, 17, 6], "energy_eV": -152611.64130616013, "stress_GPa": [[0.0054, -0.003, 0.0151], [-0.003, 0.0019, -0.0087], [0.0151, -0.0087, -0.0497]], "total_site_moment_bohr_magnetons": 0.0, "start_made_by": "the ideal lattice", "start_angstrom": {"symbols": ["Cu", "Cu", "Cu", "Cu", "Be", "Cu", "Cu", "Cu", "Cu", "Cu", "Cu", "Cu", "Cu", "Cu", "Cu", "Cu", "Cu", "Cu", "Cu", "Cu", "Cu", "Cu", "Cu", "Cu"], "cell": [[5.041671, 0.0, 0.0], [2.520836, 4.366215, 0.0], [-1.260418, 0.727703, 12.349522]], "positions": [[0.0, 0.0, 0.0], [1.260418, 2.183108, 0.0], [2.520836, 0.0, 0.0], [3.781254, 2.183108, 0.0], [1.260418, 0.727703, 2.058254], [2.520836, 2.91081, 2.058254], [3.781254, 0.727703, 2.058254], [5.041671, 2.91081, 2.058254], [2.520836, 1.455405, 4.116507], [3.781254, 3.638513, 4.116507], [5.041671, 1.455405, 4.116507], [6.302089, 3.638513, 4.116507], [3.781254, 2.183108, 6.174761], [5.041671, 4.366215, 6.174761], [1.260418, 2.183108, 6.174761], [2.520836, 4.366215, 6.174761], [5.041671, 2.91081, 8.233015], [3.781254, 0.727703, 8.233015], [2.520836, 2.91081, 8.233015], [1.260418, 0.727703, 8.233015], [1.260418, 3.638513, 10.291269], [0.0, 1.455405, 10.291269], [3.781254, 3.638513, 10.291269], [2.520836, 1.455405, 10.291269]]}, "relaxed_by_dft_angstrom": {"symbols": ["Cu", "Cu", "Cu", "Cu", "Be", "Cu", "Cu", "Cu", "Cu", "Cu", "Cu", "Cu", "Cu", "Cu", "Cu", "Cu", "Cu", "Cu", "Cu", "Cu", "Cu", "Cu", "Cu", "Cu"], "cell": [[5.041671, 0.0, 0.0], [2.520836, 4.366215, 0.0], [-1.260418, 0.727703, 12.349522]], "positions": [[0.01185, 0.006457, 0.044454], [1.260751, 2.169617, 0.044454], [2.509361, 0.006625, 0.04364], [3.781074, 2.183212, 0.001937], [1.260512, 0.727649, 2.056258], [2.52049, 2.91101, 2.062986], [3.781219, 0.727305, 2.062798], [5.041999, 2.911039, 2.062798], [2.5071, 1.447661, 4.075465], [3.781093, 3.65428, 4.075465], [5.055142, 1.447628, 4.075881], [6.30213, 3.638489, 4.122337], [3.781054, 2.183223, 6.148489], [5.038517, 4.368037, 6.164376], [1.260521, 2.179655, 6.165307], [2.523878, 4.367853, 6.165307], [5.040851, 2.910343, 8.227264], [3.781248, 0.728647, 8.227264], [2.521633, 2.91035, 8.229089], [1.260369, 0.727731, 8.234269], [1.257539, 3.640175, 10.300813], [-0.000553, 1.455725, 10.301495], [3.7842, 3.639529, 10.301539], [2.521429, 1.452346, 10.301539]]}}, {"cell": "close-packed stack, one Be in layer 3 from a fault", "k_mesh": [17, 17, 6], "energy_eV": -152611.63528191383, "stress_GPa": [[-0.0059, -0.0012, 0.0152], [-0.0012, -0.0073, -0.0088], [0.0152, -0.0088, -0.075]], "total_site_moment_bohr_magnetons": 0.0, "start_made_by": "the ideal lattice", "start_angstrom": {"symbols": ["Cu", "Cu", "Cu", "Cu", "Cu", "Cu", "Cu", "Cu", "Be", "Cu", "Cu", "Cu", "Cu", "Cu", "Cu", "Cu", "Cu", "Cu", "Cu", "Cu", "Cu", "Cu", "Cu", "Cu"], "cell": [[5.041671, 0.0, 0.0], [2.520836, 4.366215, 0.0], [-1.260418, 0.727703, 12.349522]], "positions": [[0.0, 0.0, 0.0], [1.260418, 2.183108, 0.0], [2.520836, 0.0, 0.0], [3.781254, 2.183108, 0.0], [1.260418, 0.727703, 2.058254], [2.520836, 2.91081, 2.058254], [3.781254, 0.727703, 2.058254], [5.041671, 2.91081, 2.058254], [2.520836, 1.455405, 4.116507], [3.781254, 3.638513, 4.116507], [5.041671, 1.455405, 4.116507], [6.302089, 3.638513, 4.116507], [3.781254, 2.183108, 6.174761], [5.041671, 4.366215, 6.174761], [1.260418, 2.183108, 6.174761], [2.520836, 4.366215, 6.174761], [5.041671, 2.91081, 8.233015], [3.781254, 0.727703, 8.233015], [2.520836, 2.91081, 8.233015], [1.260418, 0.727703, 8.233015], [1.260418, 3.638513, 10.291269], [0.0, 1.455405, 10.291269], [3.781254, 3.638513, 10.291269], [2.520836, 1.455405, 10.291269]]}, "relaxed_by_dft_angstrom": {"symbols": ["Cu", "Cu", "Cu", "Cu", "Cu", "Cu", "Cu", "Cu", "Be", "Cu", "Cu", "Cu", "Cu", "Cu", "Cu", "Cu", "Cu", "Cu", "Cu", "Cu", "Cu", "Cu", "Cu", "Cu"], "cell": [[5.041671, 0.0, 0.0], [2.520836, 4.366215, 0.0], [-1.260418, 0.727703, 12.349522]], "positions": [[0.000327, -0.000189, 0.028053], [1.263193, 2.181505, 0.012205], [2.520428, 0.002988, 0.013016], [3.778462, 2.181966, 0.013016], [1.273778, 0.735338, 2.103653], [2.520904, 2.895422, 2.103653], [3.768043, 0.73533, 2.103672], [5.041747, 2.910767, 2.058912], [2.520748, 1.455456, 4.11673], [3.78129, 3.638492, 4.117411], [5.041767, 1.455368, 4.117548], [6.302169, 3.638448, 4.117548], [3.767794, 2.175471, 6.132265], [5.041555, 4.38169, 6.132265], [1.273703, 2.175438, 6.132832], [2.52096, 4.366144, 6.177708], [5.041627, 2.910836, 8.203858], [3.778225, 0.729451, 8.219208], [2.520783, 2.907346, 8.220072], [1.263392, 0.729481, 8.220072], [1.259737, 3.639341, 10.286338], [-0.001057, 1.455581, 10.286338], [3.781898, 3.638141, 10.285618], [2.521928, 1.454775, 10.293234]]}}], "run_times": ["r²SCAN equation of state in the DFT code (1 atoms): 16 s on 16 vCPUs (Intel Xeon).", "vibrations with the learned potential PET-OMat (108 atoms): 66 s on 16 vCPUs (Intel Xeon).", "search for sites, and vibrations, with the learned potential PET-OMat (108 atoms): 95 s on 16 vCPUs (AMD EPYC).", "r²SCAN relaxation, 4 runs (24 to 108 atoms): 39 to 188 s each on 16 vCPUs (AMD EPYC).", "r²SCAN relaxation, 4 runs (24 atoms): 69 to 924 s each on 60 vCPUs (AMD EPYC).", "search for states of lower symmetry with the learned potential PET-OMat (24 atoms): 17 s on 16 vCPUs (AMD EPYC)."]}